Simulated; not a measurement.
{"formula": "Bi2Se3", "space_group": "R-3m", "property": "point defect", "of": {"defect": "F on Se's site", "site": ["Se", "6c", 0, 0, 0.2145]}, "method": {"name": "DD-RSH-CAM supercell at one k-point, with the atoms relaxed from where r²SCAN+rVV10 left them after a search in PBEsol, and corrected for its size, with r²SCAN+rVV10's changes of energy in a larger supercell of 95 atoms", "program": "VASP 6.6.1, with our DFT code for the band gap and the permittivities, and pydefect 0.10.1 for the correction", "known_error": "Seventeen donors' levels were 0.19 eV from measured ones on average, but the six deeper than 0.1 eV were 0.4 off and the worst 1.7; those tests had no larger supercell and no relaxation in the hybrid."}, "notes": ["A DX centre isn't ruled out, since the search has missed that deep state of charge −1 in other such donors. Only the nearest neighbours are listed, so longer bonds may be left out. An element's sites are numbered in the order in which the structure lists them.", "A shallow level's depth isn't the hybrid's own, since the model takes its mass and permittivity from the study in r²SCAN.", "The remaining notes are on the crystal's structure and ground state.", "Without spin–orbit coupling, the gap in r²SCAN+rVV10 of a compound of Pb, Bi or Po can be far wider than the real one, as it is in PbTe and Bi₂Te₃.", "With spin–orbit coupling a gap in r²SCAN+rVV10 is usually too narrow, so it needn't be nearer the real one than the gap without."], "structure": {"cell": {"a": 4.144, "c": 29.345}, "sites": [["Bi", "6c", 0, 0, 0.3992], ["Se", "3a", 0, 0, 0], ["Se", "6c", 0, 0, 0.2145]], "relaxed_in": "r²SCAN+rVV10", "starting_structure": "a measured one from the Crystallography Open Database"}, "values": {"host_band_gap_eV": 0.69, "stable_charges": [1, 0], "further_charges_may_be_stable": true, "transition_levels": [{"charges": "+1/0", "above_valence_band_eV": 0.69, "below_conduction_band_eV": 0.0, "kind": "shallow donor"}]}, "ground_state": {"method": "r²SCAN+rVV10", "program": "our DFT code", "energy_above_hull_meV_per_atom": 0, "magnetic_order": "none"}, "notes_on_the_results": {"notes": ["Charges from +1 to −1 were calculated, in a supercell of 50 atoms whose images lie 11.0 Å apart. There, at one mean-value k-point, away from Γ, VASP relaxed 22 defect structures with PBEsol, and then, with r²SCAN+rVV10, the best at each charge that the defect held. A relaxation stops, often at its first step in the second functional, once it is predicted to gain under 4 meV more in the first or 8 meV in the second, and that gain is counted. One that runs out of steps may have up to 50 meV left. The size correction (after Kumagai and Oba) uses a static permittivity of 14 to 81 by axis. Each of two sites of Se had its own search through the charges. The numbers here are for the site Se2, on which the defect costs least in r²SCAN+rVV10, to within 0.05 eV, at a charge of +1.", "VASP then relaxed the perfect cell and three of the defect's structures in DD-RSH-CAM, on the same lattice but without dispersion forces. The perfect cell's atoms moved by up to 0.05 Å, which gained 0.08 eV, and the defect's structures were given the same moves beforehand. The valence-band top is the perfect cell's highest level, moved by r²SCAN's step from its k-point to the true top. The gap of 0.69 eV is DD-RSH-CAM's by our DFT code on r²SCAN's structure, less the 0.04 eV by which relaxing narrowed it at the cell's k-point. Spin–orbit coupling is left out, and may narrow that gap by up to about 1 eV. DD-RSH-CAM's share of exact exchange falls from 100% at short range to 6% at long range, which is the inverse of the crystal's electronic permittivity, and is half way between at 0.4 Å.", "With r²SCAN+rVV10, VASP also relaxed the states that are stable or nearly so in a larger supercell, of 95 atoms whose images lie 14.3 Å apart, and corrected them likewise. That changed their energies by +0.06 eV at +1. DD-RSH-CAM wasn't run in that cell, and its energies at those charges are given the same changes.", "As the Fermi level rises through the gap, the defect's charge goes from +1 to 0. (+1/0) is shallow: no deeper state of its electron was found, and a hydrogen-like model with a calculated band mass of 0.17 free-electron masses binds it by under 0.01 eV. No negative state was found to be stable in the gap (though the crossing (+1/−1) lies only 0.48 eV inside the conduction band).", "Counting from the valence-band top, the study from r²SCAN+rVV10's energies, in HSE06's gap of 0.8 eV, has (+1/0) shallow, under 0.01 eV from the conduction-band bottom by a hydrogen-like model.", "At a charge of +1, it has 3 Bi at 2.49 to 2.55 Å, where Se had 3 Bi at 2.84 Å, and lies 0.9 Å off the site.", "In DD-RSH-CAM some of the charge is in a band at a charge of 0, so that state is left out.", "The defect's own relaxation in DD-RSH-CAM gained 0.01 eV at +1 and 0.01 eV at −1.", "The levels on the other site are only for information, and are from r²SCAN+rVV10's energies in the first supercell, counted from HSE06's valence-band top. On Se1 it costs 0.12 eV more in mid-gap, and has (+1/0) shallow, under 0.01 eV from the conduction-band bottom by a hydrogen-like model.", "These further numbers aren't settled. A state at a charge of 0 isn't counted, since some of the charge is in a band. If it is counted, then by DD-RSH-CAM's own states, at +1, 0 and −1, (+1/0) lies 0.41 eV inside the conduction band. The energy of so spread an electron depends on the cell. At its one k-point, the perfect crystal's lowest empty level lies 0.65 eV above the conduction-band bottom, and the electron gains up to 0.11 eV by exchange with itself."]}, "run_times": {"this_property": ["Our DFT code, r²SCAN DFPT permittivity and Born charges with their ground state (5 atoms, 338 k-points, further k-points of its own for the field's response): 28 s on 16 vCPUs (AMD EPYC).", "Our DFT code, RPA@r²SCAN dielectric matrix at one q-point with its ground state (5 atoms, 4 k-points, 1,306 empty bands, 150 eV screening cutoff): 9 s on 16 vCPUs (AMD EPYC).", "Our DFT code, DD-RSH-CAM single point (5 atoms, 121 k-points): 31 s on 16 vCPUs (AMD EPYC).", "Our DFT code, DD-RSH-CAM's screened stand-in single point with band energies (5 atoms, 121 k-points, bands at 4 k-points): 77 s on 16 vCPUs (AMD EPYC).", "Our DFT code, r²SCAN single point, 2 runs (5 atoms): 5 s (100 k-points) and 8 s (338 k-points) on 4 vCPUs (AMD EPYC).", "Our DFT code, r²SCAN single point with band energies, 3 runs (5 atoms): from 4 s (121 k-points, bands at 4 k-points) to 13 s (200 k-points, bands at 104 k-points) on 4 vCPUs (AMD EPYC), summing to 25 s.", "Our DFT code, HSE06 single point with band energies (5 atoms, 121 k-points, bands at 4 k-points): 66 s on 16 vCPUs (AMD EPYC).", "Our DFT code, r²SCAN DFPT Γ-point phonons, permittivity and Born charges with their ground state (5 atoms, 338 k-points, further k-points of its own for the field's response): 59 s on 16 vCPUs (AMD EPYC).", "pydefect, finite-size charge corrections, 22 runs: 2 to 4 s each on 4 vCPUs, summing to 49 s.", "Its runs, timed or not, include those on the perfect crystal, and the semilocal search for the defect's structures."]}}